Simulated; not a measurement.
{"formula": "MgSe", "space_group": "Fm-3m", "property": "point defect", "of": {"defect": "interstitial Li"}, "method": {"name": "HSE06 supercell at one k-point, with the atoms held where r²SCAN left them after a search in PBEsol, and corrected for its size", "program": "VASP 6.6.1, with our DFT code for the band gap and the permittivities, and pydefect 0.10.1 for the correction", "known_error": "This sort of defect wasn't checked systematically, but donors' levels deeper than 0.1 eV were 0.3 eV from measured ones on average, and anion vacancies' 0.5 eV."}, "notes": ["Charges from +1 to −1 were calculated, in a supercell of 54 atoms whose images lie 11.6 Å apart. There, at one mean-value k-point, away from Γ, VASP relaxed four defect structures with PBEsol, and then, with r²SCAN, the best at each charge that the defect held. A relaxation stops, often at its first step in the second functional, once it is predicted to gain under 4 meV more in the first or 8 meV in the second, and that gain is counted. One that runs out of steps may have up to 50 meV left. The size correction (after Kumagai and Oba) uses a static permittivity of 17.2.", "Only the nearest neighbours are listed, so longer bonds may be left out.", "The remaining notes are on the crystal's structure and ground state.", "A real form can lie above another if it is made at high pressure or temperature. DFT can also misrank two forms, as r²SCAN puts rutile above anatase, and hcp Co above bcc.", "The gap in r²SCAN is typically 20 to 30% too narrow, by our tests."], "caution": "Some of these results are doubtful; see the notes after them.", "structure": {"cell": {"a": 5.473}, "sites": [["Mg", "4a", 0, 0, 0], ["Se", "4b", 0.5, 0.5, 0.5]], "relaxed_in": "r²SCAN", "starting_structure": "a measured one from the Crystallography Open Database"}, "values": {"host_band_gap_eV": 2.66, "stable_charges": [1, 0], "transition_levels": [{"charges": "+1/0", "above_valence_band_eV": 2.64, "below_conduction_band_eV": 0.01, "kind": "shallow donor"}]}, "ground_state": {"method": "r²SCAN", "program": "our DFT code", "energy_above_hull_meV_per_atom": 11, "magnetic_order": "none"}, "notes_on_the_results": {"notes": ["VASP then ran HSE06 on two of the defect's structures and on the perfect cell, with the atoms held. Those are the states that were stable in r²SCAN or might become so, and the hybrid hasn't tested any other charge. The valence-band top is the perfect cell's highest level, moved by r²SCAN's step from its k-point to the true top, and the gap of 2.7 eV is HSE06's by our DFT code.", "As the Fermi level rises through the gap, the defect's charge goes from +1 to 0. (+1/0) is shallow: no deeper state of its electron was found, and a hydrogen-like model with a calculated band mass of 0.3 free-electron masses binds it by roughly 0.014 eV. No negative state was found to be stable in the gap.", "Counting from the valence-band top, the study from r²SCAN's energies, in the same gap, has (+1/0) shallow, about 0.014 eV from the conduction-band bottom by a hydrogen-like model.", "At a charge of +1, it has 4 Se at 2.37 Å and 4 Mg at 2.64 Å.", "In HSE06 some of the charge is in a band at a charge of 0, so that state is left out.", "These further numbers aren't settled. A state at a charge of 0 isn't counted, since some of the charge is in a band. If it is counted, then by HSE06's own states, at +1 and 0, (+1/0) lies 0.42 eV inside the conduction band. The energy of so spread an electron depends on the cell. At its one k-point, the perfect crystal's lowest empty level lies 0.73 eV above the conduction-band bottom, and the electron gains up to 0.12 eV by exchange with itself.", "A shallow level's depth isn't the hybrid's own, since the model takes its mass and permittivity from the study in r²SCAN. HSE06 often makes so wide a gap too narrow, by a few tenths of an eV or, in the widest, by over 2 eV, so levels may lie further from one edge or both than is given, and one just inside the true gap may be missed.", "The remaining notes are on the crystal's structure and ground state.", "The crystal lies 11 meV per atom above another structure of this formula, one from the Materials Project in space group P6_3mc."]}, "run_times": {"this_property": ["Our DFT code, r²SCAN single point (2 atoms, 6×6×6 k-mesh): 4 s on 4 vCPUs (AMD EPYC).", "Our DFT code, HSE06 single point with band energies (2 atoms, 6×6×6 k-mesh, bands at 1 k-point): 6 s on 16 vCPUs (AMD EPYC).", "Our DFT code, r²SCAN single point with band energies (2 atoms, 432 k-points, bands at 4 k-points): 6 s on 4 vCPUs (AMD EPYC).", "Our DFT code, r²SCAN DFPT Γ-point phonons, permittivity and Born charges with their ground state (2 atoms, 6×6×6 k-mesh, further k-points of its own for the field's response): 9 s on 4 vCPUs (Intel Xeon).", "pydefect, finite-size charge corrections, 5 runs: 2 to 3 s each on 4 vCPUs (AMD EPYC), summing to 13 s.", "Its runs, timed or not, include those on the perfect crystal, and the semilocal search for the defect's structures."]}}